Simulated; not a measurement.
{"formula": "Cu3Mg(OH)6Cl2", "space_group": "P-3m1", "property": "relaxed structure and ground state", "method": {"name": "rev-vdW-DF2", "program": "VASP 6.6.1", "in_general": "The crystal is relaxed with density functional theory in VASP, a plane-wave PAW code, using rev-vdW-DF2, a nonlocal van der Waals functional, with spin. DFT starts from a learned potential's guess (PET-MAD or PET-OMat) where that lies near the starting structure, and from the starting structure too where the guess goes far. A few collinear magnetic orders are tried wherever a moment survives, and the relaxation keeps the starting symmetry unless such an order lowers it. All this is at 0 K, for perfectly ordered crystals, without zero-point energy, spin–orbit coupling or a Hubbard U. VASP gives the energies, forces and stresses, and our own optimiser moves the atoms and the cell, with the stress corrected for the finite cutoff."}, "caution": "Some of these results are doubtful; see the notes after them.", "structure": {"cell": {"a": 6.255, "c": 5.746}, "sites": [["Cu", "3e", 0.5, 0, 0], ["Mg", "1a", 0, 0, 0], ["O", "6i", 0.175, 0.825, 0.1589], ["H", "6i", 0.2013, 0.7987, 0.3236], ["Cl", "2d", "1/3", "2/3", 0.6202]], "relaxed_in": "rev-vdW-DF2", "starting_structure": "a measured one from the Crystallography Open Database", "before_relaxation": {"space_group": "P-3m1", "cell": {"a": 6.273, "c": 5.747}, "sites": [["Cu", "3e", 0.5, 0, 0], ["Mg", "1a", 0, 0, 0], ["O", "6i", 0.1759, 0.8241, 0.1558], ["H", "6i", 0.203, 0.797, 0.283], ["Cl", "2d", "1/3", "2/3", 0.6364]]}}, "values": {"volume_Å3_per_atom": 10.82, "density_g_per_cm3": 3.31, "formation_energy_eV_per_atom": -1.114, "band_gap_eV": 0.33, "least_direct_gap_eV": 0.89, "magnetic_order": "ferromagnetic", "net_spin_moment_μB_per_formula_unit": 3.0, "largest_atomic_spin_moment_μB": 0.62}, "measured": ["Measured at 293 K: a = 6.273 Å and c = 5.747 Å (Malcherek and Schlüter, Acta Crystallographica B, 2007; COD 2102738). The relaxed volume is 0.6% smaller. In the measured cell, the relaxed fractional coordinates put every atom but H within 0.10 Å of its measured place, and every H within 0.24 Å. A measured place of H is often rough, above all where it was found with X-rays, which hardly see H and put it too near the atom that it is bonded to."], "notes_on_the_results": {"notes": ["Relaxed Cu₃Mg(OH)₆Cl₂: space group P-3m1, 18 atoms in the primitive cell, 10.82 Å³ per atom, 3.31 g/cm³", "Neighbours: Cu has 4 O at 1.98 Å and 2 Cl at 2.83 Å [CuO₄Cl₂ octahedron, uneven bonds, angles 83 to 97°]. Mg has 6 O at 2.10 Å [MgO₆ octahedron, angles 77 to 103°]. O has 1 H at 0.99 Å, 2 Cu at 1.98 Å and 1 Mg at 2.10 Å. H has 1 O at 0.99 Å, and faces 1 Cl at 2.23 Å (O–H···Cl 157°). Cl has 3 H at 2.23 Å on other atoms and 3 Cu at 2.83 Å. The shortest Cu–Cu distance is 3.13 Å and Cu–Mg 3.13 Å.", "The strongest bonds, judged by their lengths, form layers, and the shortest contact between those is H–Cl at 2.23 Å. Between atoms other than H it is O–Cl at 3.16 Å.", "DFT ends in this structure both from the starting structure and from a learned potential's guess.", "Formation energy: −1.114 eV per atom, from fcc Cu (space group Fm-3m), hcp Mg (space group P6_3/mmc), O₂ molecules, H₂ molecules and Cl₂ molecules.", "Magnetism: undecided, since the lowest states are too close to rank with confidence. One has opposed spins and no net moment, and the results here are for another, which is ferromagnetic, with a net moment of 3.00 μB per formula unit (μ₀M = 0.180 T). The moments within atomic spheres, whose radii are about 0.4 of each atom's shortest bond and so grow with it, are Cu 0.62, O 0.08 μB.", "No state is clearly lower than this one, of those found from eight collinear starts. On the structure relaxed from parallel spins, rougher runs with fewer k-points give the states these energies in meV per Cu, by the share of Cu–Cu pairs that are opposed: 1/3 at 3.13 Å, 2/3 at 5.42 Å and none at 5.75 Å, −2.0; 2/3 at 3.13 Å, 1/3 at 5.42 Å and none at 5.75 Å, −0.8; 2/3 at 3.13 Å, 1/3 at 5.42 Å and all at 5.75 Å, −0.5; parallel, 0. With each relaxed and with the full k-points, the best other state lies 2.7 meV per Cu lower. That is within these runs' error, and here parallel spins are shown. The gap depends on the order: in rev-vdW-DF2 and on the same k-points, the other state, with opposed spins and no net moment, has a gap that is 0.28 eV wider. In the rougher runs, an opposed order at −0.5 meV per Cu has a gap in rev-vdW-DF2 that is 0.37 eV wider than parallel spins'. The list leaves out further states, from 0.0 up.", "Band gap (rev-vdW-DF2): 0.33 eV, from the top of the valence bands at Γ in the majority spin to the bottom of the conduction bands at M in the other. The least direct gap within one spin is 0.89 eV, at M."]}, "run_times": {"this_calculation": ["VASP, rev-vdW-DF2 single point, 12 runs: from 20 s (18 atoms, 48 k-points, light settings) to 2.7 min (36 atoms, 24 k-points, spin-polarised, light settings) on 32 vCPUs, summing to 19 min.", "The learned potential PET-OMat, finite-difference Hessian to precondition DFT's relaxation, 6 runs: from 10 s (18 atoms) to 16 s (36 atoms) on 4 vCPUs (AMD EPYC), summing to 74 s.", "VASP, rev-vdW-DF2 relaxation, 6 runs (spin-polarised): from 3.2 min (18 atoms, 4×4×4 k-mesh, 4 steps) to 23 min (36 atoms, 72 k-points, 3 steps) on 32 vCPUs, summing to 53 min.", "VASP, rev-vdW-DF2 single point with band energies (18 atoms, 144 k-points, bands at 166 k-points, spin-polarised): 5.7 min on 32 vCPUs (Intel Xeon).", "Together these used 41 vCPU-hours."]}}